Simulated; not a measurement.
{"pair": "Co–Tc", "atomic_numbers": [27, 43], "series": ["Short-range repulsion between Co and another atom", "Short-range repulsion between Tc and another atom"], "about": "The energy of two neutral atoms as they're pushed together, over that of the separate atoms in the same method. It sets how an ion scatters and slows in plasma etching, sputtering and implantation. Each value is that of the lowest electronic state found with the nuclei at rest. A real collision can be too fast to stay in that state, and can eject electrons, and in a solid the neighbours change the last few eV.", "method": "All-electron calculations in PySCF, spin-unrestricted, with scalar relativity (spin-free X2C), Gaussian nuclei, density fitting and no spin–orbit coupling. The basis is Dyall's uncontracted all-electron triple-zeta one, to which we added even-tempered diffuse functions, and d and f functions in its gaps. It has no counterpoise correction. Of the functionals, r²SCAN is the main one, and only ωB97M-V has a term for dispersion.", "search": "At each distance r²SCAN searched the spins and the numbers of filled σ, π, δ and φ orbitals, in the like double-zeta basis, with real orbitals and the symmetry C2v. It moved one electron at a time, tried the neighbouring distances' configurations and orbitals, and tried opposite spins on the two atoms. The other methods ranked up to twelve of its configurations within 2 eV of its lowest, in that basis. Its own lowest few and each of theirs were then run in the triple-zeta basis, where each method gives its lowest. They all start from r²SCAN's orbitals, so they can miss a state that it puts higher or lacks, as where Hartree–Fock would part the two spins further, or slide into another of the same symmetry. No solution's stability was tested, so one may be a saddle point, and too high. For each free atom, up to eight within 2 eV were run in every method. A d-block atom was also run from every high-spin filling of its s and d orbitals, and of their hybrids. Under about 100 eV, Hartree–Fock then made a like search of its own for the pair, and gives the lower of its two results. MP2 and CCSD(T) weren't run on that search's states. Since r²SCAN doesn't keep Tc's d⁵s², every method, with MP2 and CCSD(T), was also run under about 15 eV from the free atoms' Hartree–Fock orbitals, with Tc in that state and any spins opposed, and gives its lowest result.", "correlated_methods": "CCSD(T) is unrestricted MP2 in the triple-zeta basis, plus the difference between CCSD(T) and MP2 in the double-zeta one, without its highest empty orbitals. For the pair it's the lowest over the configurations that are lowest in r²SCAN, ωB97M-V or MP2. A run with an amplitude over 0.6 has broken down, and isn't counted, for the pair or for an atom. CCSD(T) also needs the same Hartree–Fock determinant in both bases. So under 100 eV it isn't given where a jump in the difference between their MP2 correlation energies suggests otherwise, as at about 0.2% of points. MP2 and CCSD(T) correlate the outer 32 of the 70 electrons, and are given only at distances where a gap still lies between those and the rest. In MP2 tests of four heavy pairs that freeze shallow shells, that raised the repulsion by up to 4% at 20 to 110 eV, and by up to 16% at a few eV.", "formulas": "ZBL, Kr–C and Molière aren't calculations of this pair. They're the general screened Coulomb formulas that simulators of sputtering and implantation use, with the last two on Firsov's screening length, as in SDTrimSP's manual (Mutzke et al., report IPP 2019-02).", "numerical_checks": "A sample of 89 pairs was searched again, about twice as widely. Atoms with open d shells are the hardest to search, and there is one such atom in 39 of those pairs, and two in 14. Of the sample's 1845 distances, the second search was over 0.05 eV lower at 5 (at worst by 0.08 eV, for Mg–La at 2.2 Å, or 4% of its energy of 2.11 eV), and the first at 4 (at worst by 0.12 eV, for Br–Zr at 2 Å, or 7.1% of its energy of -1.67 eV). At 24 test geometries of 12 pairs, a much finer grid, exact integrals on the same density, and dropping fewer nearly dependent functions each moved r²SCAN's repulsion by at most 0.004 eV, and at most 0.7%.", "lab_check": "This sort of pair hasn't been checked against measurements, which we have only for pairs of noble gases. Pairs of noble gases missed our check against 26 curves of 14 pairs, which were fitted to the scattering of fast beams between 1954 and 1974, and mostly come from one review (Leonas, Sov. Phys. Usp. 15, 266 (1973)). At the middles of those curves, from 0.4 to 78 eV, r²SCAN's closest approach is off by a mean 5.4% (the mark was 5%, the signed mean is +3.7% and the worst 13%), CCSD(T)'s by 5.4% and the ZBL formula's by 9.7%. In its changes between pairs, of a mean 0.61 Å, r²SCAN is off by 21% (the mark was a third), with the right sign in 219 of the 222 over 0.1 Å.", "doubts": ["CCSD(T) puts the free Co atom's configuration that is lowest in r²SCAN 0.6 eV over another. So the two methods' curves end in unlike atoms, and r²SCAN's last few eV are less sure, as are the formulas' errors against them.", "Some of these results are doubtful; see the notes after them."], "free_atoms_in_r²SCAN": {"Co": {"spin": 3, "highest_filled_level_eV": -4.22}, "Tc": {"spin": 5, "highest_filled_level_eV": -3.62}}, "energies_eV": [{"distance_Å": 0.25, "r²SCAN": 11727.9, "LDA": 11701.1, "PBE0": 11720.7, "ωB97M-V": 11726.7, "Hartree–Fock": 11738.0, "ZBL": 11804.3, "Kr–C": 11513.7, "Molière": 11573.6}, {"distance_Å": 0.3, "r²SCAN": 7526.8, "LDA": 7506.8, "PBE0": 7522.0, "ωB97M-V": 7526.2, "Hartree–Fock": 7534.9, "MP2": 7531.4, "CCSD(T)": 7531.9, "ZBL": 7627.0, "Kr–C": 7480.2, "Molière": 7802.3}, {"distance_Å": 0.35, "r²SCAN": 5045.4, "LDA": 5029.5, "PBE0": 5042.5, "ωB97M-V": 5045.6, "Hartree–Fock": 5054.3, "MP2": 5048.8, "CCSD(T)": 5049.9, "ZBL": 5145.8, "Kr–C": 5062.0, "Molière": 5503.5}, {"distance_Å": 0.4, "r²SCAN": 3508.9, "LDA": 3495.3, "PBE0": 3506.5, "ωB97M-V": 3509.3, "Hartree–Fock": 3517.1, "MP2": 3511.9, "CCSD(T)": 3512.9, "ZBL": 3591.0, "Kr–C": 3534.3, "Molière": 4006.9}, {"distance_Å": 0.45, "r²SCAN": 2499.1, "LDA": 2487.7, "PBE0": 2496.8, "ωB97M-V": 2499.4, "Hartree–Fock": 2505.2, "MP2": 2501.9, "CCSD(T)": 2502.4, "ZBL": 2575.0, "Kr–C": 2530.4, "Molière": 2984.5}, {"distance_Å": 0.5, "r²SCAN": 1828.8, "LDA": 1819.1, "PBE0": 1827.0, "ωB97M-V": 1829.3, "Hartree–Fock": 1834.5, "MP2": 1831.3, "CCSD(T)": 1831.8, "ZBL": 1887.7, "Kr–C": 1849.8, "Molière": 2260.5}, {"distance_Å": 0.6, "r²SCAN": 1001.2, "LDA": 993.9, "PBE0": 1000.2, "ωB97M-V": 1002.0, "Hartree–Fock": 1006.5, "MP2": 1002.1, "CCSD(T)": 1003.1, "ZBL": 1068.7, "Kr–C": 1039.5, "Molière": 1343.7}, {"distance_Å": 0.7, "r²SCAN": 535.5, "LDA": 530.3, "PBE0": 534.9, "ωB97M-V": 536.3, "Hartree–Fock": 539.9, "MP2": 535.5, "CCSD(T)": 536.5, "ZBL": 637.5, "Kr–C": 615.5, "Molière": 825.1}, {"distance_Å": 0.8, "r²SCAN": 298.6, "LDA": 294.4, "PBE0": 298.4, "ωB97M-V": 299.5, "Hartree–Fock": 303.5, "MP2": 298.2, "CCSD(T)": 299.5, "ZBL": 395.4, "Kr–C": 378.9, "Molière": 518.0}, {"distance_Å": 0.9, "r²SCAN": 173.0, "LDA": 169.3, "PBE0": 173.0, "ωB97M-V": 173.9, "Hartree–Fock": 178.8, "MP2": 172.1, "CCSD(T)": 174.0, "ZBL": 252.7, "Kr–C": 240.1, "Molière": 330.6}, {"distance_Å": 1.0, "r²SCAN": 102.2, "LDA": 98.56, "PBE0": 102.3, "ωB97M-V": 103.1, "Hartree–Fock": 109.4, "MP2": 100.6, "CCSD(T)": 103.2, "ZBL": 165.6, "Kr–C": 155.6, "Molière": 213.6}, {"distance_Å": 1.1, "r²SCAN": 60.01, "LDA": 56.4, "PBE0": 60.33, "ωB97M-V": 60.99, "Hartree–Fock": 68.26, "MP2": 57.68, "CCSD(T)": 61.06, "ZBL": 110.8, "Kr–C": 102.6, "Molière": 139.5}, {"distance_Å": 1.2, "r²SCAN": 34.56, "LDA": 30.65, "PBE0": 34.88, "ωB97M-V": 35.45, "Hartree–Fock": 43.91, "MP2": 31.27, "CCSD(T)": 35.42, "ZBL": 75.57, "Kr–C": 68.49, "Molière": 91.82}, {"distance_Å": 1.3, "r²SCAN": 19.26, "LDA": 15.35, "PBE0": 19.7, "ωB97M-V": 20.2, "Hartree–Fock": 29.61, "MP2": 14.76, "CCSD(T)": 19.89, "ZBL": 52.42, "Kr–C": 46.2, "Molière": 60.87}, {"distance_Å": 1.4, "r²SCAN": 10.36, "LDA": 6.476, "PBE0": 10.95, "ωB97M-V": 11.41, "Hartree–Fock": 21.51, "MP2": 4.812, "CCSD(T)": 10.88, "ZBL": 36.93, "Kr–C": 31.42, "Molière": 40.59}, {"distance_Å": 1.5, "r²SCAN": 5.068, "LDA": 1.494, "PBE0": 6.08, "ωB97M-V": 6.527, "Hartree–Fock": 16.26, "MP2": 1.383, "CCSD(T)": 5.922, "ZBL": 26.39, "Kr–C": 21.51, "Molière": 27.21}, {"distance_Å": 1.6, "r²SCAN": 1.79, "LDA": -1.426, "PBE0": 3.058, "ωB97M-V": 3.808, "Hartree–Fock": 12.04, "MP2": -3.755, "CCSD(T)": 3.081, "ZBL": 19.11, "Kr–C": 14.81, "Molière": 18.32}, {"distance_Å": 1.8, "r²SCAN": -0.988, "LDA": -4.032, "PBE0": 0.098, "ωB97M-V": 0.794, "Hartree–Fock": 6.416, "MP2": -5.986, "CCSD(T)": -0.175, "ZBL": 10.38, "Kr–C": 7.11, "Molière": 8.4}, {"distance_Å": 2.0, "r²SCAN": -2.296, "LDA": -4.302, "PBE0": -1.398, "ωB97M-V": -0.701, "Hartree–Fock": 3.517, "MP2": -1.049, "CCSD(T)": -1.152, "ZBL": 5.86, "Kr–C": 3.461, "Molière": 3.899}], "closest_approach": {"about": "The turning point of a head-on collision with that energy in the centre-of-mass frame, by interpolating each method's energies.", "values": [{"energy_eV": 1, "distance_Å": {"r²SCAN": 1.64, "LDA": 1.514, "PBE0": 1.722, "ωB97M-V": 1.781, "MP2": 1.508, "CCSD(T)": 1.701, "ZBL": 2.689, "Kr–C": 2.352, "Molière": 2.361}, "formulas'_errors_in_%_of_r²SCAN's_distance": {"ZBL": 64.0, "Kr–C": 43.4, "Molière": 44.0}, "of_the_methods_but_Hartree–Fock": {"spread_in_%_of_r²SCAN's_distance": 16.7, "against_ZBL": "all stop the atoms closer together"}}, {"energy_eV": 3, "distance_Å": {"r²SCAN": 1.556, "LDA": 1.464, "PBE0": 1.603, "ωB97M-V": 1.64, "MP2": 1.45, "CCSD(T)": 1.603, "ZBL": 2.25, "Kr–C": 2.04, "Molière": 2.069}, "formulas'_errors_in_%_of_r²SCAN's_distance": {"ZBL": 44.6, "Kr–C": 31.1, "Molière": 33.0}, "of_the_methods_but_Hartree–Fock": {"spread_in_%_of_r²SCAN's_distance": 12.2, "against_ZBL": "all stop the atoms closer together"}}, {"energy_eV": 10, "distance_Å": {"r²SCAN": 1.405, "LDA": 1.353, "PBE0": 1.416, "ωB97M-V": 1.423, "Hartree–Fock": 1.659, "MP2": 1.339, "CCSD(T)": 1.414, "ZBL": 1.813, "Kr–C": 1.706, "Molière": 1.755}, "formulas'_errors_in_%_of_r²SCAN's_distance": {"ZBL": 29.0, "Kr–C": 21.4, "Molière": 24.9}, "of_the_methods_but_Hartree–Fock": {"spread_in_%_of_r²SCAN's_distance": 6.0, "against_ZBL": "all stop the atoms closer together"}}, {"energy_eV": 30, "distance_Å": {"r²SCAN": 1.225, "LDA": 1.203, "PBE0": 1.227, "ωB97M-V": 1.23, "Hartree–Fock": 1.296, "MP2": 1.206, "CCSD(T)": 1.229, "ZBL": 1.461, "Kr–C": 1.412, "Molière": 1.476}, "formulas'_errors_in_%_of_r²SCAN's_distance": {"ZBL": 19.3, "Kr–C": 15.3, "Molière": 20.5}, "of_the_methods_but_Hartree–Fock": {"spread_in_%_of_r²SCAN's_distance": 2.2, "against_ZBL": "all stop the atoms closer together"}}, {"energy_eV": 100, "distance_Å": {"r²SCAN": 1.004, "LDA": 0.997, "PBE0": 1.004, "ωB97M-V": 1.006, "Hartree–Fock": 1.019, "MP2": 1.001, "CCSD(T)": 1.006, "ZBL": 1.126, "Kr–C": 1.106, "Molière": 1.179}, "formulas'_errors_in_%_of_r²SCAN's_distance": {"ZBL": 12.2, "Kr–C": 10.2, "Molière": 17.5}, "of_the_methods_but_Hartree–Fock": {"spread_in_%_of_r²SCAN's_distance": 0.9, "against_ZBL": "all stop the atoms closer together"}}, {"energy_eV": 300, "distance_Å": {"r²SCAN": 0.799, "LDA": 0.797, "PBE0": 0.799, "ωB97M-V": 0.8, "Hartree–Fock": 0.802, "MP2": 0.799, "CCSD(T)": 0.8, "ZBL": 0.861, "Kr–C": 0.851, "Molière": 0.922}, "formulas'_errors_in_%_of_r²SCAN's_distance": {"ZBL": 7.7, "Kr–C": 6.4, "Molière": 15.4}, "of_the_methods_but_Hartree–Fock": {"spread_in_%_of_r²SCAN's_distance": 0.4, "against_ZBL": "all stop the atoms closer together"}}, {"energy_eV": 1000, "distance_Å": {"r²SCAN": 0.6, "LDA": 0.599, "PBE0": 0.6, "ωB97M-V": 0.6, "Hartree–Fock": 0.601, "MP2": 0.6, "CCSD(T)": 0.601, "ZBL": 0.612, "Kr–C": 0.607, "Molière": 0.66}, "formulas'_errors_in_%_of_r²SCAN's_distance": {"ZBL": 2.0, "Kr–C": 1.1, "Molière": 10.0}, "of_the_methods_but_Hartree–Fock": {"spread_in_%_of_r²SCAN's_distance": 0.3, "against_ZBL": "all stop the atoms closer together"}}, {"energy_eV": 3000, "distance_Å": {"r²SCAN": 0.4226, "LDA": 0.422, "PBE0": 0.4225, "ωB97M-V": 0.4226, "Hartree–Fock": 0.423, "MP2": 0.4228, "CCSD(T)": 0.4228, "ZBL": 0.4266, "Kr–C": 0.4241, "Molière": 0.4491}, "formulas'_errors_in_%_of_r²SCAN's_distance": {"ZBL": 0.9, "Kr–C": 0.3, "Molière": 6.3}, "of_the_methods_but_Hartree–Fock": {"spread_in_%_of_r²SCAN's_distance": 0.2, "against_ZBL": "all stop the atoms closer together"}}]}, "momentum_transfer_cross_section": {"about": "The classical scattering integral of 1 − cos θ over the impact area, at that energy in the centre-of-mass frame, by our own quadrature. A calculated curve counts only where it's positive, so the pair's attraction is left out. The nuclear stopping is the energy that the moving atom loses to one at rest, integrated over the impact area, and so is that area times half its loss in a head-on collision. It's for the elements' mean masses, and leaves out electronic stopping.", "values": [{"energy_eV": 100, "area_Å²": {"r²SCAN": 3.61, "LDA": 3.56, "PBE0": 3.61, "ωB97M-V": 3.61, "MP2": 3.59, "CCSD(T)": 3.62, "ZBL": 4.67, "Kr–C": 4.47, "Molière": 5.01}, "formulas'_errors_in_%_of_r²SCAN's_area": {"ZBL": 29.1, "Kr–C": 23.8, "Molière": 38.7}, "nuclear_stopping": {"Co on Tc": {"energy_in_the_laboratory_eV": 160, "eV_Å²": {"r²SCAN": 272.0, "ZBL": 351.0}}, "Tc on Co": {"energy_in_the_laboratory_eV": 266, "eV_Å²": {"r²SCAN": 451.0, "ZBL": 583.0}}}}, {"energy_eV": 300, "area_Å²": {"r²SCAN": 2.36, "LDA": 2.34, "PBE0": 2.35, "ωB97M-V": 2.36, "MP2": 2.36, "CCSD(T)": 2.36, "ZBL": 2.8, "Kr–C": 2.73, "Molière": 3.17}, "formulas'_errors_in_%_of_r²SCAN's_area": {"ZBL": 18.8, "Kr–C": 15.8, "Molière": 34.6}, "nuclear_stopping": {"Co on Tc": {"energy_in_the_laboratory_eV": 481, "eV_Å²": {"r²SCAN": 531.0, "ZBL": 631.0}}, "Tc on Co": {"energy_in_the_laboratory_eV": 798, "eV_Å²": {"r²SCAN": 882.0, "ZBL": 1050.0}}}}, {"energy_eV": 1000, "area_Å²": {"r²SCAN": 1.36, "LDA": 1.36, "PBE0": 1.36, "ωB97M-V": 1.36, "MP2": 1.36, "CCSD(T)": 1.36, "ZBL": 1.47, "Kr–C": 1.45, "Molière": 1.72}, "formulas'_errors_in_%_of_r²SCAN's_area": {"ZBL": 8.3, "Kr–C": 6.3, "Molière": 26.1}, "nuclear_stopping": {"Co on Tc": {"energy_in_the_laboratory_eV": 1602, "eV_Å²": {"r²SCAN": 1020.0, "ZBL": 1110.0}}, "Tc on Co": {"energy_in_the_laboratory_eV": 2661, "eV_Å²": {"r²SCAN": 1700.0, "ZBL": 1840.0}}}}, {"energy_eV": 3000, "area_Å²": {"r²SCAN": 0.733, "LDA": 0.731, "PBE0": 0.733, "ωB97M-V": 0.733, "MP2": 0.734, "CCSD(T)": 0.734, "ZBL": 0.748, "Kr–C": 0.738, "Molière": 0.855}, "formulas'_errors_in_%_of_r²SCAN's_area": {"ZBL": 2.0, "Kr–C": 0.7, "Molière": 16.6}, "nuclear_stopping": {"Co on Tc": {"energy_in_the_laboratory_eV": 4806, "eV_Å²": {"r²SCAN": 1650.0, "ZBL": 1690.0}}, "Tc on Co": {"energy_in_the_laboratory_eV": 7984, "eV_Å²": {"r²SCAN": 2750.0, "ZBL": 2800.0}}}}]}, "electronic_states": {"about": "In r²SCAN. The screening is the energy as a share of the bare nuclei's repulsion. The spin is the excess of electrons with one spin over those with the other, or 2S. Where S² is well over S(S + 1), the determinant mixes several spin states, and its spin needn't be the true ground state's. Other methods' spins are given where their lowest configuration's differs. A dipole is positive if the second atom's end is. The next configuration's energy is over the lowest's, and is given only where one that was run lies within 1 eV. It has to differ in its numbers of σ, π, δ or φ electrons, or of doubly filled orbitals.", "values": [{"distance_Å": 0.25, "screening": 0.175, "electrons": "28 σ, 28 π, 12 δ, 2 φ", "spin": 2, "S²": 2.0, "highest_filled_level_eV": -2.51, "dipole_D": -0.89, "starts_tried": 18}, {"distance_Å": 0.3, "screening": 0.135, "electrons": "30 σ, 28 π, 12 δ", "spin": 0, "S²": 0.0, "highest_filled_level_eV": -4.51, "dipole_D": -0.85, "starts_tried": 10}, {"distance_Å": 0.35, "screening": 0.106, "electrons": "29 σ, 29 π, 12 δ", "spin": 2, "S²": 2.01, "highest_filled_level_eV": -3.06, "dipole_D": 0.66, "spin_in_other_methods": {"LDA": 0, "ωB97M-V": 0, "MP2": 0, "CCSD(T)": 0}, "next_configuration_eV": 0.13, "starts_tried": 14}, {"distance_Å": 0.4, "screening": 0.084, "electrons": "29 σ, 29 π, 12 δ", "spin": 2, "S²": 2.01, "highest_filled_level_eV": -3.77, "dipole_D": 0.76, "next_configuration_eV": 0.25, "starts_tried": 12}, {"distance_Å": 0.45, "screening": 0.0673, "electrons": "28 σ, 30 π, 12 δ", "spin": 2, "S²": 2.02, "highest_filled_level_eV": -4.1, "dipole_D": 2.46, "next_configuration_eV": 0.3, "starts_tried": 14}, {"distance_Å": 0.5, "screening": 0.0547, "electrons": "28 σ, 30 π, 12 δ", "spin": 2, "S²": 2.02, "highest_filled_level_eV": -4.17, "dipole_D": 1.79, "next_configuration_eV": 0.24, "starts_tried": 20}, {"distance_Å": 0.6, "screening": 0.0359, "electrons": "30 σ, 30 π, 10 δ", "spin": 4, "S²": 6.03, "highest_filled_level_eV": -4.61, "dipole_D": 1.8, "spin_in_other_methods": {"LDA": 2, "ωB97M-V": 2, "MP2": 2}, "next_configuration_eV": 0.04, "starts_tried": 22}, {"distance_Å": 0.7, "screening": 0.0224, "electrons": "30 σ, 30 π, 10 δ", "spin": 4, "S²": 6.03, "highest_filled_level_eV": -4.31, "dipole_D": 1.87, "next_configuration_eV": 0.84, "starts_tried": 20}, {"distance_Å": 0.8, "screening": 0.0143, "electrons": "30 σ, 30 π, 10 δ", "spin": 4, "S²": 6.03, "highest_filled_level_eV": -4.37, "dipole_D": 1.9, "next_configuration_eV": 0.78, "starts_tried": 17}, {"distance_Å": 0.9, "screening": 0.00931, "electrons": "30 σ, 30 π, 10 δ", "spin": 4, "S²": 6.09, "highest_filled_level_eV": -4.46, "dipole_D": 1.69, "next_configuration_eV": 0.43, "starts_tried": 24}, {"distance_Å": 1.0, "screening": 0.00612, "electrons": "30 σ, 29 π, 11 δ", "spin": 2, "S²": 2.04, "highest_filled_level_eV": -3.64, "dipole_D": 1.69, "spin_in_other_methods": {"Hartree–Fock": 4}, "next_configuration_eV": 0.06, "starts_tried": 28}, {"distance_Å": 1.1, "screening": 0.00395, "electrons": "30 σ, 29 π, 11 δ", "spin": 2, "S²": 2.1, "highest_filled_level_eV": -3.57, "dipole_D": 1.53, "spin_in_other_methods": {"Hartree–Fock": 0}, "next_configuration_eV": 0.14, "starts_tried": 24}, {"distance_Å": 1.2, "screening": 0.00248, "electrons": "30 σ, 28 π, 12 δ", "spin": 0, "S²": 0.59, "highest_filled_level_eV": -3.31, "dipole_D": 0.92, "spin_in_other_methods": {"MP2": 2}, "next_configuration_eV": 0.03, "starts_tried": 47}, {"distance_Å": 1.3, "screening": 0.0015, "electrons": "30 σ, 28 π, 12 δ", "spin": 0, "S²": 0.5, "highest_filled_level_eV": -3.32, "dipole_D": 1.11, "next_configuration_eV": 0.12, "starts_tried": 42}, {"distance_Å": 1.4, "screening": 0.000867, "electrons": "30 σ, 28 π, 12 δ", "spin": 0, "S²": 0.48, "highest_filled_level_eV": -3.35, "dipole_D": 1.14, "next_configuration_eV": 0.03, "starts_tried": 43}, {"distance_Å": 1.5, "screening": 0.000455, "electrons": "30 σ, 30 π, 10 δ", "spin": 4, "S²": 6.02, "highest_filled_level_eV": -3.72, "dipole_D": 1.66, "spin_in_other_methods": {"LDA": 0, "PBE0": 0, "ωB97M-V": 0, "Hartree–Fock": 2, "MP2": 2, "CCSD(T)": 0}, "next_configuration_eV": 0.08, "starts_tried": 50}, {"distance_Å": 1.6, "screening": 0.000171, "electrons": "30 σ, 30 π, 10 δ", "spin": 4, "S²": 6.03, "highest_filled_level_eV": -3.83, "dipole_D": 1.41, "spin_in_other_methods": {"Hartree–Fock": 6, "MP2": 0, "CCSD(T)": 0}, "next_configuration_eV": 0.34, "starts_tried": 47}, {"distance_Å": 1.8, "screening": -0.000106, "electrons": "30 σ, 30 π, 10 δ", "spin": 4, "S²": 6.1, "highest_filled_level_eV": -4.17, "dipole_D": 0.9, "spin_in_other_methods": {"PBE0": 6, "ωB97M-V": 6, "Hartree–Fock": 6, "MP2": 2}, "next_configuration_eV": 0.14, "starts_tried": 49}, {"distance_Å": 2.0, "screening": -0.000275, "electrons": "31 σ, 30 π, 9 δ", "spin": 6, "S²": 12.08, "highest_filled_level_eV": -4.47, "dipole_D": 0.65, "spin_in_other_methods": {"LDA": 4, "Hartree–Fock": 8, "MP2": 4}, "next_configuration_eV": 0.81, "starts_tried": 47}]}, "convergence_with_the_basis": [{"distance_Å": 0.4, "r²SCAN_eV": {"double_zeta": 3546.7, "triple_zeta": 3508.9, "quadruple_zeta": 3503.8}, "triple_over_quadruple_in_%": 0.1}, {"distance_Å": 0.8, "r²SCAN_eV": {"double_zeta": 302.6, "triple_zeta": 298.6, "quadruple_zeta": 297.8}, "triple_over_quadruple_in_%": 0.3}, {"distance_Å": 1.2, "r²SCAN_eV": {"double_zeta": 35.34, "triple_zeta": 34.56, "quadruple_zeta": 34.32}, "triple_over_quadruple_in_%": 0.7}, {"distance_Å": 1.6, "r²SCAN_eV": {"double_zeta": 1.905, "triple_zeta": 1.79, "quadruple_zeta": 1.794}, "triple_over_quadruple_in_%": -0.2}], "against_VASP": {"about": "How close VASP's PAW files can come. These are other runs than those above: r²SCAN without spin and with Fermi smearing of 0.3 eV, for the pair and its atoms, so that both codes treat spin and occupations alike. The values are free energies. VASP had its PBE-made files, a cubic box of 11 Å and the stated cutoff. Its error is against PySCF with all electrons, and includes those of its frozen cores, its overlapping spheres, its cutoff and its box, and that of PySCF's basis. The box's reached 3.5% in tests with Cs, at 3 eV. VASP's error is given as a percentage only where the all-electron repulsion is over 3 eV. A null is a run that didn't converge or finish, as VASP's may not where its spheres overlap far.", "values": [{"distance_Å": 0.9, "all_electrons_eV": 168.9, "VASP_eV": {"Co and Tc at 400 eV": 3.497, "Co_pv and Tc_pv at 400 eV": 202.6, "Co_sv_GW and Tc_sv_GW at 900 eV": 231.0}, "error_in_%": {"Co and Tc at 400 eV": -97.9, "Co_pv and Tc_pv at 400 eV": 20.0, "Co_sv_GW and Tc_sv_GW at 900 eV": 36.8}}, {"distance_Å": 1.0, "all_electrons_eV": 97.67, "VASP_eV": {"Co and Tc at 400 eV": -6.317, "Co_pv and Tc_pv at 400 eV": 107.8, "Co_sv_GW and Tc_sv_GW at 900 eV": 124.1}, "error_in_%": {"Co and Tc at 400 eV": -106.5, "Co_pv and Tc_pv at 400 eV": 10.4, "Co_sv_GW and Tc_sv_GW at 900 eV": 27.1}}, {"distance_Å": 1.1, "all_electrons_eV": 55.35, "VASP_eV": {"Co and Tc at 400 eV": -8.353, "Co_pv and Tc_pv at 400 eV": 54.92, "Co_sv_GW and Tc_sv_GW at 900 eV": 65.66}, "error_in_%": {"Co and Tc at 400 eV": -115.1, "Co_pv and Tc_pv at 400 eV": -0.8, "Co_sv_GW and Tc_sv_GW at 900 eV": 18.6}}, {"distance_Å": 1.2, "all_electrons_eV": 29.8, "VASP_eV": {"Co and Tc at 400 eV": -7.085, "Co_pv and Tc_pv at 400 eV": 27.47, "Co_sv_GW and Tc_sv_GW at 900 eV": 33.79}, "error_in_%": {"Co and Tc at 400 eV": -123.8, "Co_pv and Tc_pv at 400 eV": -7.8, "Co_sv_GW and Tc_sv_GW at 900 eV": 13.4}}, {"distance_Å": 1.3, "all_electrons_eV": 14.56, "VASP_eV": {"Co and Tc at 400 eV": -5.234, "Co_pv and Tc_pv at 400 eV": 13.56, "Co_sv_GW and Tc_sv_GW at 900 eV": 16.09}, "error_in_%": {"Co and Tc at 400 eV": -135.9, "Co_pv and Tc_pv at 400 eV": -6.9, "Co_sv_GW and Tc_sv_GW at 900 eV": 10.5}}, {"distance_Å": 1.4, "all_electrons_eV": 5.653, "VASP_eV": {"Co and Tc at 400 eV": -4.077, "Co_pv and Tc_pv at 400 eV": 6.195, "Co_sv_GW and Tc_sv_GW at 900 eV": 6.237}, "error_in_%": {"Co and Tc at 400 eV": -172.1, "Co_pv and Tc_pv at 400 eV": 9.6, "Co_sv_GW and Tc_sv_GW at 900 eV": 10.3}}, {"distance_Å": 1.5, "all_electrons_eV": 0.546, "VASP_eV": {"Co and Tc at 400 eV": -3.865, "Co_pv and Tc_pv at 400 eV": 1.808, "Co_sv_GW and Tc_sv_GW at 900 eV": 0.797}}, {"distance_Å": 1.6, "all_electrons_eV": -2.33, "VASP_eV": {"Co and Tc at 400 eV": -4.208, "Co_pv and Tc_pv at 400 eV": -1.078, "Co_sv_GW and Tc_sv_GW at 900 eV": -2.188}}, {"distance_Å": 1.8, "all_electrons_eV": -4.655, "VASP_eV": {"Co and Tc at 400 eV": -4.967, "Co_pv and Tc_pv at 400 eV": -4.125, "Co_sv_GW and Tc_sv_GW at 900 eV": -4.584}}, {"distance_Å": 2.0, "all_electrons_eV": -4.914, "VASP_eV": {"Co and Tc at 400 eV": -4.954, "Co_pv and Tc_pv at 400 eV": -4.792, "Co_sv_GW and Tc_sv_GW at 900 eV": -4.873}}, {"distance_Å": 2.2, "all_electrons_eV": -4.426, "VASP_eV": {"Co and Tc at 400 eV": -4.411, "Co_pv and Tc_pv at 400 eV": -4.388, "Co_sv_GW and Tc_sv_GW at 900 eV": -4.398}}]}, "notes_on_the_results": {"doubts": ["r²SCAN's lowest free Tc atom has a hybrid of s and dz², where Hartree–Fock's and CCSD(T)'s is d⁵s². So their curves end in unlike atoms, and r²SCAN's last few eV are less sure, as are the formulas' errors against them.", "At 0.9, 1.2, 1.5, 1.8, 2 Å a coupled-cluster amplitude is over 0.25, so one determinant describes the pair poorly, and MP2 and CCSD(T) are less sure there.", "At 1.2, 1.3, 1.4, 1.5, 1.6, 1.8 Å MP2 is over 1.5 eV and over 10% from CCSD(T), so its second order isn't enough there."]}, "run_times": ["a free atom's levels in PySCF, in r²SCAN and then Hartree–Fock, to choose its frozen core, 2 runs (1 atoms): 6 to 7 s each on 16 vCPUs (AMD EPYC).", "all-electron runs of a free atom in PySCF: a search of its configurations in r²SCAN, and then LDA, PBE0, ωB97M-V, Hartree–Fock, MP2 and CCSD(T), 2 runs (1 atoms): 128 to 148 s each on 16 vCPUs (AMD EPYC).", "all-electron runs of the pair at each distance in PySCF: a search of its configurations in r²SCAN, and then LDA, PBE0, ωB97M-V, Hartree–Fock, MP2 and CCSD(T) (2 atoms): 18,565 s on 32 vCPUs (AMD EPYC).", "a search of the pair's configurations, in all-electron Hartree–Fock in PySCF (2 atoms): 2,905 s on 16 vCPUs (AMD EPYC).", "all-electron runs of a free atom in PySCF, from each high-spin filling of its s and d orbitals: r²SCAN, LDA, PBE0, ωB97M-V, Hartree–Fock, MP2 and CCSD(T), 2 runs (1 atoms): 153 to 650 s each on 16 vCPUs (Intel Xeon).", "all-electron runs of the pair in PySCF, in each method, from its free atoms' Hartree–Fock orbitals (2 atoms): 2,275 s on 16 vCPUs (AMD EPYC).", "all-electron r²SCAN single points without spin in PySCF, of the pair and its atoms (2 atoms): 271 s on 16 vCPUs (AMD EPYC)."]}